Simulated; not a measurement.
{"material": "amorphous Hf₇₉Ti₁₂Zr₉ oxide", "nominal_atomic_percent": {"Hf": 26.33, "O": 66.67, "Ti": 4.0, "Zr": 3.0}, "how_its_cells_were_made": "The learned potential PET-MAD-S 1.6 cooled 6 melts of about 100 atoms (starting temperature 3900 to 4500 K) at 87 to 270 K/ps, with its pressure corrected to DFT's, to 45% of their starting temperature, and then to 300 K in a few ps. VASP, in r²SCAN+rVV10 without spin, then relaxed each glass's atoms and volume at 0 K. Springs kept the hot anions from pairing. So fast a quench leaves more disorder than a real glass has, and the composition may really crystallise or unmix.", "cell": "Number 3 of 6. One cell's values scatter about the glass's.", "atoms_in_the_cell": {"Hf": 26, "O": 66, "Ti": 4, "Zr": 3}, "structure": {"method": "A learned potential's quench, last relaxed in r²SCAN+rVV10 by our DFT code.", "cubic_cell_side_angstrom": 10.608, "positions_angstrom": {"Hf": [[7.21, 3.75, 3.73], [6.14, 3.58, 8.56], [8.72, 1.07, 3.51], [3.03, 3.23, 10.51], [9.62, 10.02, 6.7], [3.48, 4.88, 2.89], [4.74, 4.31, 5.89], [5.17, 7.51, 8.34], [7.08, 9.05, 4.85], [4.69, 1.59, 3.95], [1.03, 9.3, 4.04], [7.57, 6.41, 6.31], [3.32, 7.8, 1.19], [2.94, 0.22, 6.37], [1.58, 2.57, 4.41], [4.2, 7.78, 4.45], [6.17, 0.67, 7.08], [4.9, 0.41, 9.84], [1.59, 7.89, 7.02], [8.68, 6.87, 2.57], [9.06, 4.38, 9.57], [8.28, 0.57, 10.04], [0.35, 5.54, 5.04], [5.93, 5.72, 0.91], [10.41, 9.4, 1.03], [0.59, 1.63, 8.98]], "O": [[3.18, 1.03, 0.13], [3.23, 7.68, 8.1], [1.28, 10.3, 2.1], [5.72, 5.37, 7.54], [7.74, 9.9, 3.1], [1.06, 7.41, 4.97], [8.32, 9.32, 0.28], [3.2, 8.86, 5.8], [4.55, 9.3, 0.58], [4.59, 6.58, 2.39], [3.89, 5.83, 4.78], [8.52, 2.93, 2.36], [1.67, 0.47, 7.87], [5.78, 7.81, 6.04], [4.28, 0.66, 7.86], [8.07, 3.72, 7.88], [6.67, 1.73, 3.64], [9.98, 10.58, 4.61], [8.63, 2.76, 5.02], [4.79, 6.83, 10.23], [0.57, 3.48, 5.9], [8.55, 8.33, 6.19], [2.79, 8.4, 3.07], [9.24, 5.28, 6.15], [5.55, 8.81, 3.45], [10.51, 8.47, 8.03], [9.76, 1.45, 7.34], [2.92, 2.65, 2.68], [10.58, 3.64, 8.36], [4.38, 4.33, 1.09], [3.37, 4.51, 7.28], [7.04, 4.64, 10.12], [1.21, 2.37, 0.55], [9.26, 2.37, 10.17], [7.69, 0.13, 5.84], [4.79, 2.67, 9.71], [9.36, 0.69, 1.55], [6.68, 4.94, 5.26], [9.95, 6.11, 9.23], [3.44, 2.48, 5.45], [7.71, 7.21, 4.25], [9.66, 7.39, 0.67], [2.28, 2.77, 8.73], [6.5, 0.51, 0.52], [0.16, 2.15, 3.11], [8.37, 9.95, 8.4], [0.96, 9.64, 6.09], [5.02, 0.21, 5.4], [10.14, 8.48, 2.89], [5.07, 3.69, 3.79], [10.11, 4.5, 0.76], [1.51, 8.13, 0.35], [7.4, 7.09, 8.33], [5.69, 9.43, 8.66], [2.2, 5.93, 1.65], [5.82, 2.67, 6.7], [1.8, 4.54, 3.97], [10.45, 10.59, 9.96], [2.22, 0.57, 4.41], [6.79, 1.49, 8.83], [7.28, 5.21, 2.35], [4.21, 0.41, 2.46], [2.09, 5.05, 9.78], [1.13, 5.93, 7.01], [6.98, 7.45, 1.28], [9.87, 5.59, 3.38]], "Ti": [[2.59, 0.94, 1.86], [1.76, 4.49, 8.03], [10.06, 2.63, 1.41], [9.41, 3.18, 6.63]], "Zr": [[0.7, 6.15, 0.32], [6.42, 9.36, 1.6], [8.9, 8.03, 9.21]]}}, "density": {"method": "The volume that VASP's r²SCAN+rVV10 gave after the learned potential's quench.", "known_error": "It was 4% from the measured density (root mean square) in 45 oxide glasses and dense films.", "g_per_cm3": 8.57}, "thermal_conductivity": {"method": "Calculated by the harmonic theory of Allen and Feldman, in r²SCAN+rVV10 without spin, by our plane-wave PAW DFT code. That relaxed the cell's atoms again at its volume, to 0.003 eV/Å, and found its force constants by perturbation theory, at 500 eV and Γ. They were interpolated to 4×4×4 wavevectors, with the long-ranged forces of the Born charges. A mode's diffusivity sums its couplings to the others by the heat flux, and we gave that sum's delta function a Gaussian's standard deviation of 1.1 meV, which is four spacings of the lower half of the modes. The modes have Bose–Einstein statistics, and the structure is frozen at every temperature. Anharmonicity, the long free paths of sound waves, any electrons' heat and a film's interfaces are left out.", "known_error": "It usually reads low, and it failed its check on films. For about 55 bulk oxide glasses at room temperature, it gave a median 0.8 of the measured value, and 0.65 to 1.1 for eight in ten. About a quarter of those were measured as diffusivities, which we multiplied by our own heat capacities. For 19 oxide and nitride films the median was 0.8 too, but that range was 0.5 to 1.6, and it predicted the changes between one laboratory's films no better than assuming none. In–Zn and In–Ga–Zn oxides read 0.45 to 0.75, and no oxide of Hf or Zr could be checked. Other temperatures are nearly unchecked, and the cold values can be much lower still, as Si₃N₄'s was at 100 K.", "cautions": ["Some of these results are doubtful; see the notes after them."], "at_300_k_w_per_m_k": 0.901, "along_x_y_and_z_at_300_k_w_per_m_k": [0.925, 0.884, 0.893], "by_temperature_w_per_m_k": {"100 K": 0.423, "150 K": 0.594, "200 K": 0.728, "250 K": 0.828, "300 K": 0.901, "400 K": 0.993, "500 K": 1.05, "600 K": 1.08}, "notes_on_the_results": {"cautions": ["In this cell, some interpolated modes away from Γ are imaginary, and are left out."]}}, "dielectric_response": {"method": "Perturbation theory in r²SCAN+rVV10 by our DFT code, on a shifted 2×2×2 mesh, with the ions' part from the harmonic modes at Γ. One soft mode can dominate that part in a cell.", "known_error": "These weren't themselves checked against measurements. In 356 oxide cells both constants were a median 2% above those of a method in VASP, whose static constant erred by about 25% against measured oxides. That one was 1.6 to 1.8 times too high for five of nine films with much La or Zr, and only 0.4 to 0.6 of the four highest measured constants, those of Nb₂O₅, SrTa₂O₆, LaLuO₃ and a bismuth borate.", "electronic_dielectric_constant": 4.64, "static_dielectric_constant": 26.9, "mean_born_charges_e": {"Hf": 5.12, "O": -2.57, "Ti": 5.13, "Zr": 5.27}}, "notes_on_the_results": {"remarks": ["1 of the 6 melts showed Bragg peaks at first, and ended amorphous only when cooled again, faster."]}, "run_times": ["r²SCAN+rVV10 relaxation, perturbation theory with a field and Allen–Feldman sums in our DFT code (99 atoms): 741 s on 16 vCPUs (AMD EPYC)."]}